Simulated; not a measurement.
{"formula": "Mn4Cu2Ga2N", "space_group": "P4/mmm", "property": "Bader charges", "method": {"name": "r²SCAN, with Bader's analysis of the density", "program": "our DFT code", "known_error": "In our tests on over 100 crystals, our DFT code's and VASP's mean charges of an element differed by 0.01 e in the median, and by about 0.3 e at most, in perchlorates, where our DFT code's match a calculation with all the electrons."}, "notes": ["A Bader charge is not an oxidation state: in a salt it's usually smaller, and in an alloy it also counts how the atoms share the space.", "Our own script averages the atoms' charges, and gives any maximum of the density on a bond between two like atoms of a non-metal or metalloid to those atoms.", "Electrons between the atoms, as in an electride, count as an atom's unless the density has a maximum there.", "The remaining notes are on the crystal's structure and ground state.", "r²SCAN can give a metal moments that are too large, or that the real one lacks, and can choose the wrong order.", "r²SCAN's large moments on Mn made several metals' volumes over 5% too large in our tests."], "caution": "The crystal's structure or ground state is in some doubt; see the notes after the results.", "values": {"mean_charges_e": {"Mn": 0.71, "Cu": -0.31, "Ga": -0.27, "N": -1.67}, "mean_basin_volumes_Å3": {"Mn": 11.6, "Cu": 13.3, "Ga": 16.2, "N": 9.7}}, "structure": {"cell": {"a": 3.904, "c": 7.549}, "sites": [["Mn", "2e", 0, 0.5, 0.5], ["Mn", "2g", 0, 0, 0.229], ["Cu", "2f", 0, 0.5, 0], ["Ga", "2h", 0.5, 0.5, 0.2275], ["N", "1b", 0, 0, 0.5]], "relaxed_in": "r²SCAN", "starting_structure": "a calculated one, made by putting other elements into a structure from the Materials Project or the Crystallography Open Database and relaxing it with the learned potential PET-OMat"}, "ground_state": {"method": "r²SCAN", "program": "our DFT code", "energy_above_hull_meV_per_atom": 38, "magnetic_order": "antiferromagnetic"}, "notes_on_the_results": {"notes": ["The remaining notes are on the crystal's structure and ground state.", "In its magnetic order, a distortion strains the crystal by up to 0.8% and shifts atoms by up to 0.05 Å, which is averaged out in the structure that is given."]}, "run_times": {"this_property": ["Our DFT code, r²SCAN single point with Bader charges (18 atoms, 392 k-points, spin-polarised): 2.1 min on 16 vCPUs (AMD EPYC)."]}}